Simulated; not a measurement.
{"formula": "Ag3Cd2PuO6", "space_group": "C2/m", "property": "band gap", "method": {"name": "HSE06, without phonons or spin–orbit coupling", "program": "dft", "known_error": "We have no test on such magnets, and in our tests on four magnetic dioxides of actinides HSE06 missed the measured gap by 0.3 eV on average."}, "notes": ["Whether the gap is direct is judged in the zone of the magnetic cell, which is twice as large as the crystal's primitive cell and folds its bands.", "Spin–orbit coupling, which is left out, splits a partly filled f shell, and may change this gap markedly.", "The remaining notes are on the crystal's structure and ground state.", "A partly filled 5f shell has several states in r²SCAN, and a calculation can end in one that is up to 0.1 eV per atom above the lowest, with another gap and another ranking of the magnetic orders.", "r²SCAN puts the filled 5f levels of plutonium too high and the empty ones too low, so the real gap may be much wider than r²SCAN's, as it was by 1.5 to 2 eV in our tests of three dioxides.", "r²SCAN can choose the wrong magnetic order, or give one to a crystal that really has none."], "caution": "The crystal's structure or ground state is in some doubt; see the notes after the results.", "values": {"band_gap_eV": 2.05, "gap_type": "indirect", "least_direct_gap_eV": 2.09, "band_gap_with_spin_orbit_eV": null}, "structure": {"cell": {"a": 5.87, "b": 10.188, "c": 6.663, "beta": 107.3}, "sites": [["Ag", "2a", 0, 0, 0], ["Ag", "4g", 0, 0.3452, 0], ["Cd", "4h", 0, 0.1667, 0.5], ["Pu", "2d", 0, 0.5, 0.5], ["O", "4i", 0.1266, 0, 0.3232], ["O", "8j", 0.0969, 0.3431, 0.3236]], "relaxed_in": "r²SCAN", "starting_structure": "a calculated one from the Alexandria database"}, "ground_state": {"method": "r²SCAN", "program": "dft", "energy_above_hull_meV_per_atom": 20, "band_gap_eV": 0.77, "band_gap_with_spin_orbit_eV": 0.89, "magnetic_order": "antiferromagnetic"}, "notes_on_the_results": {"notes": ["HSE06 with spin–orbit coupling isn't set up here for magnets. The change that the coupling makes in r²SCAN would leave a gap of 2.16 eV, but what it does to this partly filled shell there needn't hold in HSE06.", "The remaining notes are on the crystal's structure and ground state.", "The ground state's moments on plutonium are the spins alone, without the orbital moments that spin–orbit coupling brings. The real moments on plutonium, and their order, may be quite different, or they may vanish.", "The ground state's band edges weren't searched for again with spin–orbit coupling, so its gap with that may be too wide."]}, "run_times": {"this_property": ["HSE06 single point with band energies, 2 runs (24 atoms, 24 k-points, bands at 4 k-points, spin-polarised): 44 to 61 min each on 16 vCPUs.", "PBEsol+U single point, 2 runs (24 atoms, 8 k-points, spin-polarised): 74 to 85 s each on 4 vCPUs (Intel Xeon).", "PBEsol+U search for the lowest filling of the orbitals (24 atoms, 8 k-points, spin-polarised, light settings): 4.6 min on 4 vCPUs (Intel Xeon).", "Together these used 29 vCPU-hours."]}}